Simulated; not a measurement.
{"formula": "Zr2Rh3Au", "space_group": "P-3m1", "property": "optical response and colour of a metal", "method": {"name": "r²SCAN", "program": "dft", "known_error": "In our tests on 21 metals, its reflectance near 633 nm missed the measured one by 4 percentage points in the median, but by 19 to 28 in copper, TiN and AuAl₂, and in an earlier test by 38 in VN."}, "notes": ["The spectrum is that of independent particles, without local fields or spin–orbit coupling. The free electrons' damping isn't calculated, but taken as 0.1 eV. The transitions between bands are smeared by 0.1 eV, and their lifetimes, which would smooth peaks and dips, are left out.", "A reflectance is a flat surface's at normal incidence, and the colour is that of its mirror reflection in daylight. They and ε are means over polarisations. The film is free-standing and has that mean ε, and the sunlight is AM1.5G. The sphere is far smaller than the wavelength, and a value for a range is a mean over photon energy. The dip is the lowest clear local minimum from 390 to 750 nm, and its place is only rough.", "The lowest plasmon is taken as the first energy at which ε₁ rises through zero with an ε₂ under 2, or under 5 if that zero is sharp. The strongest peak of energy loss can lie far higher. Over 8 eV ε₁ often grazes zero, so the plasmon can be many eV wide, and another zero could have counted. Its energy hasn't been tested against measurement."], "structure": {"cell": {"a": 4.553, "c": 5.55}, "sites": [["Zr", "2d", "1/3", "2/3", 0.2044], ["Rh", "1a", 0, 0, 0], ["Rh", "2d", "1/3", "2/3", 0.7145], ["Au", "1b", 0, 0, 0.5]], "relaxed_in": "r²SCAN", "starting_structure": "a guess, made by putting other elements into another crystal's structure, and relaxing or resizing it with learned potentials"}, "values": {"unscreened_plasma_energy_of_free_electrons_eV": 3.11, "least_unscreened_plasma_energy_over_polarisations_eV": 2.92, "polarisation_of_plasmon_and_onset": "none, as they are those of the mean ε", "lowest_plasmon_eV": 12.63, "interband_onset_eV": null, "reflectance_percent": {"450 nm": 48, "550 nm": 55, "633 nm": 54, "650 nm": 54}, "permittivity_at_633_nm": {"ε1": 8.7, "ε2": 26}, "dip_in_reflectance": {"wavelength_nm": 440, "reflectance_percent": 48}, "interband_ε2": {"0.5 eV": 65, "0.75 eV": 39, "1 eV": 32, "1.25 eV": 28, "1.5 eV": 20, "2 eV": 26, "3 eV": 19, "5 eV": 13}, "colour_CIELAB": {"L*": 79, "a*": -1, "b*": 5, "C*": 5}, "sunlight_absorbed_by_an_opaque_piece_percent": 45, "daylight_through_a_10_nm_film_percent": 18, "width_of_hyperbolic_range_eV": 0.0, "absorption_of_a_small_sphere_in_water_um2_per_um3": {"400 to 700 nm": 11, "700 to 1350 nm": 4.6}, "mean_interband_ε2_from_800_to_2500_nm": 34}, "ground_state": {"method": "r²SCAN", "program": "dft", "energy_above_hull_meV_per_atom": 0, "magnetic_order": "none"}, "notes_on_the_results": {"notes": ["The free electrons' plasma energy is 3.11 eV (3.2 across c and 2.9 along c). The mean ε₁ first rises through zero at 0.82 eV, but with an ε₂ of 38 that is too damped to count as a plasmon. The lowest zero that is sharp, or has little loss, is the plasmon at 12.63 eV.", "The mean ε₂ of the transitions between bands is already over 1 at 0.3 eV, the lowest energy that is looked at, so no onset is given. A clear window, in which it stays under 1 just above the plasmon, is looked for only where the plasmon lies under 5 eV.", "At 633 nm, depending on the polarisation, it reflects 52% across c and 59% along c, a contrast of 7 points.", "Between 0.5 and 5 eV, a small sphere of it in water absorbs with its most prominent peak at 1.44 eV, where its cross-section for each volume is 5.9 μm² per μm³ and ε is 7.1 + 17i for the polarisation that absorbs most. By 5 eV that cross-section has risen further, to 41. The sphere's plasmon needs ε₁ near −3.5 and a small ε₂.", "From 2.07 eV to 2.66 eV, ε₁ is negative for one polarisation and positive for another, and that is the widest of several such stretches. But to count as hyperbolic it has to be larger in size than ε₂ in both, and no such range is 0.05 eV wide. Within that stretch it comes nearest at 2.32 eV, where ε is 5.8 + 23i across c and −3.3 + 22i along c."]}, "run_times": {"this_property": ["r²SCAN single point with independent-particle optics (6 atoms, 800 k-points, 56 empty bands): 41 min on 4 vCPUs (AMD EPYC)."]}}